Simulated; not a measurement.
{"formula": "CsCoF3", "space_group": "C2/m", "property": "shifts of the vibrations at Γ with pressure", "method": {"name": "harmonic modes at Γ, from force constants by displacements in r²SCAN+U, in cells with 2% less and more volume, with the shape and atoms relaxed, in the same magnetic order", "program": "The DFT code, with our own scripts for the modes and their slopes", "known_error": "We haven't tested a magnet's slopes against measurement, but in 14 insulators without moments, half of 62 measured slopes, all under 10 cm⁻¹ per GPa, were met within 0.4."}, "notes": ["A Grüneisen parameter is −d ln ν/d ln V, and a slope is that times the frequency over the bulk modulus, both at zero pressure and 0 K.", "In our tests, two codes' Grüneisen parameters differed by up to 0.15 for lines above 170 cm⁻¹, and mostly by up to 0.4 for those from 90 to 150, and none under 90 was compared. For a line near 90 cm⁻¹ that pressure softens fast, they were −5.9 and −4.4.", "Polar modes are taken at their transverse frequencies.", "The remaining notes are on the crystal's structure and ground state.", "In our tests on five chlorides and bromides, the gap in r²SCAN with a U was up to 1.5 eV too narrow. We have tested no fluoride, whose gap may be several eV too narrow.", "r²SCAN+U can choose the wrong magnetic order, or give one to a crystal that really has none.", "With a U, an order of the d orbitals can distort a crystal far more than it really does."], "caution": "Some of these results are doubtful; see the notes after them.", "values": {"highest_mode_slope_cm-1_per_GPa": 15.1, "highest_mode_gruneisen_parameter": 1.53, "least_gruneisen_parameter_of_modes_from_50_cm-1": 0.05, "modes": [{"frequency_cm-1": 64, "symmetry": "Bu", "allowed_in": "infrared", "gruneisen_parameter": 2.9, "slope_cm-1_per_GPa": 3.9, "kinetic_energy_and_motion": "Cs 90%"}, {"frequency_cm-1": 65, "symmetry": "Bu", "allowed_in": "infrared", "gruneisen_parameter": 2.0, "slope_cm-1_per_GPa": 2.7, "kinetic_energy_and_motion": "Cs 79%"}, {"frequency_cm-1": 66, "symmetry": "Au", "allowed_in": "infrared", "gruneisen_parameter": 1.9, "slope_cm-1_per_GPa": 2.7, "kinetic_energy_and_motion": "Cs 81%"}, {"frequency_cm-1": 67, "symmetry": "Ag", "allowed_in": "Raman", "gruneisen_parameter": 2.4, "slope_cm-1_per_GPa": 3.4, "kinetic_energy_and_motion": "Cs 99%"}, {"frequency_cm-1": 73, "symmetry": "Bg", "allowed_in": "Raman", "gruneisen_parameter": 2.1, "slope_cm-1_per_GPa": 3.2, "kinetic_energy_and_motion": "Cs 98%"}, {"frequency_cm-1": 74, "symmetry": "Ag", "allowed_in": "Raman", "gruneisen_parameter": 2.1, "slope_cm-1_per_GPa": 3.3, "kinetic_energy_and_motion": "Cs 98%"}, {"frequency_cm-1": 78, "symmetry": "Bu", "allowed_in": "infrared", "gruneisen_parameter": 2.9, "slope_cm-1_per_GPa": 4.8, "kinetic_energy_and_motion": "Cs 56%, Co 23%, F 21%"}, {"frequency_cm-1": 102, "symmetry": "Bu", "allowed_in": "infrared", "gruneisen_parameter": 2.5, "slope_cm-1_per_GPa": 5.2, "kinetic_energy_and_motion": "Cs 48%, F 26%, Co 26%"}, {"frequency_cm-1": 102, "symmetry": "Au", "allowed_in": "infrared", "gruneisen_parameter": 2.6, "slope_cm-1_per_GPa": 5.5, "kinetic_energy_and_motion": "Cs 47%, Co 28%, F 25%"}, {"frequency_cm-1": 106, "symmetry": "Bu", "allowed_in": "infrared", "gruneisen_parameter": 1.3, "slope_cm-1_per_GPa": 2.8, "kinetic_energy_and_motion": "F 53%, Co 29%, Cs 18%"}, {"frequency_cm-1": 106, "symmetry": "Au", "allowed_in": "infrared", "gruneisen_parameter": 1.1, "slope_cm-1_per_GPa": 2.4, "kinetic_energy_and_motion": "F 56%, Co 27%, Cs 17%"}, {"frequency_cm-1": 127, "symmetry": "Au", "allowed_in": "infrared", "gruneisen_parameter": 2.0, "slope_cm-1_per_GPa": 5.3, "kinetic_energy_and_motion": "F 100%"}, {"frequency_cm-1": 137, "symmetry": "Bg", "allowed_in": "Raman", "gruneisen_parameter": 2.2, "slope_cm-1_per_GPa": 6.2, "kinetic_energy_and_motion": "F 100%"}, {"frequency_cm-1": 156, "symmetry": "Bu", "allowed_in": "infrared", "gruneisen_parameter": 0.1, "slope_cm-1_per_GPa": 0.2, "kinetic_energy_and_motion": "F 63%, Co 36%"}, {"frequency_cm-1": 156, "symmetry": "Bg", "allowed_in": "Raman", "gruneisen_parameter": 1.8, "slope_cm-1_per_GPa": 5.8, "kinetic_energy_and_motion": "F 67%, Co 30%"}, {"frequency_cm-1": 158, "symmetry": "Ag", "allowed_in": "Raman", "gruneisen_parameter": 1.7, "slope_cm-1_per_GPa": 5.8, "kinetic_energy_and_motion": "F 66%, Co 31%"}, {"frequency_cm-1": 161, "symmetry": "Au", "allowed_in": "infrared", "gruneisen_parameter": 0.1, "slope_cm-1_per_GPa": 0.5, "kinetic_energy_and_motion": "F 66%, Co 34%"}, {"frequency_cm-1": 188, "symmetry": "Au", "allowed_in": "infrared", "gruneisen_parameter": 1.07, "slope_cm-1_per_GPa": 4.2, "kinetic_energy_and_motion": "F 100%"}, {"frequency_cm-1": 196, "symmetry": "Bu", "allowed_in": "infrared", "gruneisen_parameter": 0.17, "slope_cm-1_per_GPa": 0.7, "kinetic_energy_and_motion": "F 84%, Co 16%"}, {"frequency_cm-1": 202, "symmetry": "Bu", "allowed_in": "infrared", "gruneisen_parameter": 0.7, "slope_cm-1_per_GPa": 3.0, "kinetic_energy_and_motion": "F 87%"}, {"frequency_cm-1": 205, "symmetry": "Au", "allowed_in": "infrared", "gruneisen_parameter": 0.62, "slope_cm-1_per_GPa": 2.7, "kinetic_energy_and_motion": "F 84%, Co 15%"}, {"frequency_cm-1": 206, "symmetry": "Ag", "allowed_in": "Raman", "gruneisen_parameter": 0.82, "slope_cm-1_per_GPa": 3.5, "kinetic_energy_and_motion": "Co 77%, F 23%"}, {"frequency_cm-1": 216, "symmetry": "Bg", "allowed_in": "Raman", "gruneisen_parameter": 1.32, "slope_cm-1_per_GPa": 6.0, "kinetic_energy_and_motion": "F 99%; stretches Co–F"}, {"frequency_cm-1": 231, "symmetry": "Bu", "allowed_in": "infrared", "gruneisen_parameter": 0.92, "slope_cm-1_per_GPa": 4.4, "kinetic_energy_and_motion": "F 88%"}, {"frequency_cm-1": 233, "symmetry": "Bu", "allowed_in": "infrared", "gruneisen_parameter": 0.05, "slope_cm-1_per_GPa": 0.2, "kinetic_energy_and_motion": "Co 64%, F 35%"}, {"frequency_cm-1": 235, "symmetry": "Ag", "allowed_in": "Raman", "gruneisen_parameter": 1.19, "slope_cm-1_per_GPa": 5.9, "kinetic_energy_and_motion": "F 100%; stretches Co–F"}, {"frequency_cm-1": 238, "symmetry": "Au", "allowed_in": "infrared", "gruneisen_parameter": 0.94, "slope_cm-1_per_GPa": 4.7, "kinetic_energy_and_motion": "F 90%"}, {"frequency_cm-1": 246, "symmetry": "Ag", "allowed_in": "Raman", "gruneisen_parameter": 0.68, "slope_cm-1_per_GPa": 3.5, "kinetic_energy_and_motion": "F 54%, Co 46%"}, {"frequency_cm-1": 247, "symmetry": "Bg", "allowed_in": "Raman", "gruneisen_parameter": 0.67, "slope_cm-1_per_GPa": 3.5, "kinetic_energy_and_motion": "F 51%, Co 49%"}, {"frequency_cm-1": 252, "symmetry": "Au", "allowed_in": "infrared", "gruneisen_parameter": 0.91, "slope_cm-1_per_GPa": 4.8, "kinetic_energy_and_motion": "F 92%"}, {"frequency_cm-1": 253, "symmetry": "Bu", "allowed_in": "infrared", "gruneisen_parameter": 0.9, "slope_cm-1_per_GPa": 4.8, "kinetic_energy_and_motion": "F 91%"}, {"frequency_cm-1": 312, "symmetry": "Bu", "allowed_in": "infrared", "gruneisen_parameter": 1.05, "slope_cm-1_per_GPa": 6.9, "kinetic_energy_and_motion": "F 70%, Co 30%; stretches Co–F"}, {"frequency_cm-1": 319, "symmetry": "Ag", "allowed_in": "Raman", "gruneisen_parameter": 0.75, "slope_cm-1_per_GPa": 5.0, "kinetic_energy_and_motion": "F 78%, Co 22%; stretches Co–F"}, {"frequency_cm-1": 320, "symmetry": "Bg", "allowed_in": "Raman", "gruneisen_parameter": 0.72, "slope_cm-1_per_GPa": 4.9, "kinetic_energy_and_motion": "F 81%, Co 19%; stretches Co–F"}, {"frequency_cm-1": 350, "symmetry": "Bu", "allowed_in": "infrared", "gruneisen_parameter": 1.42, "slope_cm-1_per_GPa": 10.4, "kinetic_energy_and_motion": "F 81%, Co 19%; stretches Co–F"}, {"frequency_cm-1": 358, "symmetry": "Au", "allowed_in": "infrared", "gruneisen_parameter": 1.85, "slope_cm-1_per_GPa": 13.9, "kinetic_energy_and_motion": "F 83%, Co 17%; stretches Co–F"}, {"frequency_cm-1": 373, "symmetry": "Bu", "allowed_in": "infrared", "gruneisen_parameter": 1.83, "slope_cm-1_per_GPa": 14.3, "kinetic_energy_and_motion": "F 75%, Co 25%; stretches Co–F"}, {"frequency_cm-1": 375, "symmetry": "Ag", "allowed_in": "Raman", "gruneisen_parameter": 0.53, "slope_cm-1_per_GPa": 4.2, "kinetic_energy_and_motion": "F 78%, Co 22%; stretches Co–F"}, {"frequency_cm-1": 378, "symmetry": "Au", "allowed_in": "infrared", "gruneisen_parameter": 1.34, "slope_cm-1_per_GPa": 10.6, "kinetic_energy_and_motion": "F 71%, Co 29%; stretches Co–F"}, {"frequency_cm-1": 423, "symmetry": "Bu", "allowed_in": "infrared", "gruneisen_parameter": 0.57, "slope_cm-1_per_GPa": 5.1, "kinetic_energy_and_motion": "F 72%, Co 28%; stretches Co–F"}, {"frequency_cm-1": 424, "symmetry": "Ag", "allowed_in": "Raman", "gruneisen_parameter": 0.43, "slope_cm-1_per_GPa": 3.8, "kinetic_energy_and_motion": "F 100%; stretches Co–F"}, {"frequency_cm-1": 470, "symmetry": "Bu", "allowed_in": "infrared", "gruneisen_parameter": 1.53, "slope_cm-1_per_GPa": 15.1, "kinetic_energy_and_motion": "F 92%; stretches Co–F"}], "bulk_modulus_GPa": 48, "percent_change_of_axes_for_1_percent_of_volume": {"a": 0.37, "b": 0.37, "c": 0.27}}, "structure": {"cell": {"a": 10.745, "b": 6.199, "c": 8.303, "beta": 115.33}, "sites": [["Cs", "2a", 0, 0, 0], ["Cs", "4i", 0.2129, 0, 0.64], ["Co", "2d", 0, 0.5, 0.5], ["Co", "4i", 0.3774, 0, 0.1335], ["F", "2b", 0, 0.5, 0], ["F", "4e", 0.25, 0.25, 0], ["F", "4i", 0.2964, 0, 0.3203], ["F", "8j", 0.0114, 0.2841, 0.3215]], "relaxed_in": "r²SCAN+U (U = 2.3 eV on Co)", "starting_structure": "a measured one from the Crystallography Open Database"}, "ground_state": {"method": "r²SCAN+U", "program": "dft", "energy_above_hull_meV_per_atom": 0, "magnetic_order": "antiferromagnetic"}, "notes_on_the_results": {"notes": ["Those differ slightly, which adds to the error of any difference between the runs, and can by itself fail a check.", "A separate calculation of its harmonic spectrum, by frozen waves, found no imaginary mode at its own wavevectors.", "The remaining notes are on the crystal's structure and ground state.", "The crystal's structure is within 0.1 Å of space group R-3m.", "The crystal's relaxation began in space group R-3m with 15 atoms in the primitive cell, and didn't keep that symmetry."]}, "run_times": {"this_property": ["r²SCAN+U relaxation in a fixed cell, 7 runs (30 atoms, 72 k-points, spin-polarised): from 29 s (1 step) to 76 s (4 steps) on 16 vCPUs (AMD EPYC), summing to 6.3 min.", "r²SCAN+U finite-difference Γ-point phonons with their ground state, 2 runs (30 atoms, 24 k-points, spin-polarised): 8.8 to 13 min each on 16 vCPUs (AMD EPYC).", "r²SCAN+U finite-difference Γ-point phonons with their ground state (30 atoms, 24 k-points, spin-polarised): 2.8 h on 16 vCPUs (Intel Xeon).", "Together these used 52 vCPU-hours."]}}